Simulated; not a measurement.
{"formula": "CrMnZn", "space_group": "Imm2", "property": "orbital make-up of the electronic states", "method": {"name": "r²SCAN, with Löwdin's projections of the states", "program": "our DFT code", "known_error": "In our tests on 61 crystals, our DFT code and VASP agreed within 0.05 eV on a centre and 1 point on a share nine times in ten, but another choice of orbitals often changes a share by 10 to 60% of itself, and typically moves a centre by 0.1 eV, or by 0.3 for an early metal's d and 0.7 for a metal's p."}, "notes": ["Our DFT code projects the states on free atoms' orbitals, made orthogonal by Löwdin's method, and our own script averages over energy, so counts and shares are approximate.", "A shell's centre is the mean energy of the middle 80% of its filled states, over all its element's atoms, and its marks are the means around their 10% and 90% points. Its count includes its share of the bonds, so a formally empty shell has one too.", "In our tests against measurement (in arXiv:1505.05245 and arXiv:2007.11150), r²SCAN put the d states of Zn and Cd 1.6 to 3.2 eV too high.", "Energies are from the Fermi level, and states are counted down to −12 eV, or −17 for Cr 3d and Zn 3d. A shell may have gaps between its marks, so its centre is a mean and needn't be a level. Weight in a distant band can pull a mark far out, and the centre too.", "Densities of states are of both spins, and are converged to about 5%, except beside narrow peaks and in dips. Those at the Fermi level are averaged over about 0.1 eV, so beside a steep edge they take in its tail.", "The rest of the states lies in shells that aren't named, such as most elements' outer s, or in no orbital, as between the atoms. Most metals' empty p shells aren't projected on, so their neighbours' counts and shares take in part of that weight.", "The remaining notes are on the crystal's structure and ground state.", "r²SCAN can give a metal moments that are too large, or that the real one lacks, and can choose the wrong order.", "r²SCAN's large moments on Cr or Mn made several metals' volumes over 5% too large in our tests."], "structure": {"cell": {"a": 3.05, "b": 3.366, "c": 8.322}, "sites": [["Cr", "2a", 0, 0, 0], ["Mn", "2a", 0, 0, 0.3415], ["Zn", "2a", 0, 0, 0.6714]], "relaxed_in": "r²SCAN", "starting_structure": "a calculated one from the Alexandria database"}, "values": {"filled_shells": {"Cr 3d": {"electrons_per_atom": 5.2, "centre_eV": -2.38, "lower_mark_eV": -4.2, "upper_mark_eV": -1.0}, "Mn 3d": {"electrons_per_atom": 5.6, "centre_eV": -3.33, "lower_mark_eV": -4.5, "upper_mark_eV": -1.7}, "Zn 3d": {"electrons_per_atom": 9.9, "centre_eV": -7.63, "lower_mark_eV": -7.8, "upper_mark_eV": -7.4}}, "states_at_the_fermi_level_per_eV_per_atom": 0.29, "mean_states_per_eV_per_atom_in_ranges_from_the_fermi_level": {"−1.5 to 0 eV": 0.47, "−0.3 to 0 eV": 0.27, "0 to 0.3 eV": 0.34, "0 to 1.5 eV": 0.73}, "shares_at_the_fermi_level_percent": {"Cr 3d": 41, "Mn 3d": 24, "the rest": 34}, "states_at_the_fermi_level_per_eV_per_atom_of_its_element": {"Cr 3d": 0.36, "Mn 3d": 0.21, "Zn 3d": 0.003}}, "ground_state": {"method": "r²SCAN", "program": "our DFT code", "energy_above_hull_meV_per_atom": 0, "magnetic_order": "ferrimagnetic"}, "notes_on_the_results": {"notes": ["Within 1.5 eV of the Fermi level the density of states, per eV and atom and averaged over about 0.1 eV, is highest (1.51) at the upper end of that range. Within 1.5 eV of the Fermi level it is lowest (0.27) at −0.15 eV."]}, "run_times": {"this_property": ["Our DFT code, r²SCAN single point with density of states (3 atoms, 12×12×12 k-mesh, 23×23×23 k-mesh for the density of states, spin-polarised): 30 s on 16 vCPUs (AMD EPYC)."]}}